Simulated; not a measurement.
{"formula": "Y3ZrZn4", "space_group": "P4/mmm", "property": "magnetic moments under pressure", "method": {"name": "r²SCAN, from cells of slightly less and more volume with the shape and atoms relaxed, at 0 K", "program": "dft", "known_error": "In our tests of r²SCAN on three strongly magnetic metals, the net moment's fall with pressure was within 12% of the measured one in two of them, but three times too small in YFe₂, and in 29 crystals whose d ln m/d ln V was 1 or more, another meta-GGA found no magnetic order in half, and typically differed by a factor of two in the rest."}, "caution": "The crystal's structure or ground state is in some doubt; see the notes after the results.", "values": {"log_moment_slope_with_log_volume": 2.01, "hydrostatic_bulk_modulus_GPa": 73.5}, "structure": {"cell": {"a": 3.515, "c": 13.907}, "sites": [["Y", "1a", 0, 0, 0], ["Y", "2g", 0, 0, 0.2598], ["Zr", "1b", 0, 0, 0.5], ["Zn", "2h", 0.5, 0.5, 0.13], ["Zn", "2h", 0.5, 0.5, 0.3925]], "relaxed_in": "r²SCAN", "starting_structure": "a calculated one from the Alexandria database"}, "ground_state": {"method": "r²SCAN", "program": "dft", "energy_above_hull_meV_per_atom": 21, "magnetic_order": "antiferromagnetic"}, "notes_on_the_results": {"notes": ["With 2% less and more volume (steps of 0.02 in ln V), and the shape and atoms relaxed, in the same magnetic order, the pressure changes by +1.53 and −1.41 GPa, which is a bulk modulus of 73.5 GPa. Each 1% of volume changes a by 0.35% and c by 0.29%.", "The integral of the spin density's size, which is 0.07 μB per atom, changes by −4.06% when squeezed and by +4.00% when stretched, so d ln m/d ln V is 2.01.", "The remaining notes are on the crystal's structure and ground state.", "DFT often gives a metal weak moments that the real one lacks, so this one's may not be real."]}, "run_times": {"this_property": ["r²SCAN relaxation in a fixed cell, 5 runs (32 atoms, 169 k-points, spin-polarised): from 78 s (1 step) to 2.4 min (3 steps) on 16 vCPUs, summing to 9.8 min."]}}